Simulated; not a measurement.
{"formula": "La4Ag3Ga2", "space_group": "P-3m1", "property": "relaxed structure and formation energy", "method": {"name": "r²SCAN", "program": "dft", "known_error": "On alloys and other crystals with few anions or none in our tests, it missed measured formation enthalpies by 0.05 eV per atom and volumes by 1.5% on average. Its competing phases and elements may have used any of our builds. Put on one zero, their energies agreed within 0.13 meV per atom in nine of ten, but about one magnetic run in fifty ended in another state."}, "notes": ["A learned potential took the relaxation's first steps, and DFT finished it. No distortion of lower symmetry was looked for, except any that an order of spins or orbitals brings, so the crystal may be unstable against one.", "The hull is built from a list of measured and predicted phases of these elements, in the same method. Most of those were relaxed by a learned potential and then loosely by DFT, which in a few left the potential's cell as it was.", "In our tests the cohesive energies of 22 transition metals missed by 0.4 eV per atom on average, and a compound carries its elements' errors in proportion.", "The states at the Fermi level are averaged over about 0.1 eV.", "A label such as La1 counts that element's sites, in the structure's order.", "The formation energy is relative to double hcp La, fcc Ag and α-Ga.", "Our list of phases has no other structure of this formula, so none was compared."], "values": {"formation_energy_eV_per_atom": -0.354, "energy_above_hull_meV_per_atom": 112, "cohesive_energy_eV_per_atom": 3.69, "band_gap_eV": 0.0, "states_at_fermi_level_per_eV_per_atom": 1.0, "unenhanced_sommerfeld_coefficient_mJ_per_K2_per_mol_of_atoms": 2.36, "density_g_per_cm3": 7.22, "volume_Å3_per_atom": 26.02, "magnetic_order": "none", "dimensions_of_bonding": 3, "is_polar": false, "nearest_neighbours_Å": {"Ag–Ga": 2.76, "La–Ga": 3.15, "La–Ag": 3.21, "La–La": 3.21}, "neighbours": {"La1": "4 La (1 at 3.21 and 3 at 3.75 Å), 3 Ga at 3.24 Å and 7 Ag (3 at 3.34 and 4 at 3.44 Å)", "La2": "4 Ga (3 at 3.15 and 1 at 3.36 Å), 4 Ag (3 at 3.21 and 1 at 3.97 Å) and 6 La (3 at 3.75 and 3 at 3.81 Å)", "Ag1": "8 La (6 at 3.21 and 2 at 3.44 Å)", "Ag2": "1 Ga at 2.76 Å, 3 Ag at 3.00 Å and 7 La (3 at 3.34, 3 at 3.44 and 1 at 3.97 Å)", "Ga": "1 Ag at 2.76 Å and 7 La (3 at 3.15, 3 at 3.24 and 1 at 3.36 Å)"}, "lowest_mixture_of_other_formulas": [{"formula": "LaAg2", "space_group": "Imma", "share_of_atoms": 0.5, "formation_energy_eV_per_atom": -0.3, "structure_is_from": "the Materials Project"}, {"formula": "LaGa", "space_group": "Cmcm", "share_of_atoms": 0.278, "formation_energy_eV_per_atom": -0.69, "structure_is_from": "the Materials Project"}, {"formula": "La5Ga3", "space_group": "P4/ncc", "share_of_atoms": 0.222, "formation_energy_eV_per_atom": -0.557, "structure_is_from": "the Materials Project"}], "energy_above_that_mixture_meV_per_atom": 112}, "structure": {"cell": {"a": 5.177, "c": 10.089}, "sites": [["La", "2c", 0, 0, 0.3407], ["La", "2d", "1/3", "2/3", 0.1167], ["Ag", "1a", 0, 0, 0], ["Ag", "2d", "1/3", "2/3", 0.5104], ["Ga", "2d", "1/3", "2/3", 0.7841]], "relaxed_in": "r²SCAN", "before_relaxation": {"source": "a calculated one from the Alexandria database", "space_group": "P-3m1", "cell": {"a": 5.195, "c": 10.097}, "sites": [["La", "2c", 0, 0, 0.3403], ["La", "2d", "1/3", "2/3", 0.1151], ["Ag", "1a", 0, 0, 0], ["Ag", "2d", "1/3", "2/3", 0.5061], ["Ga", "2d", "1/3", "2/3", 0.7841]]}}, "notes_on_the_results": {"notes": ["No lower state came from starting with parallel or opposed spins."]}, "run_times": {"relaxation_and_ground_state": ["The learned potential PET-MAD, first guess at the structure, which DFT may not use (9 atoms): 12 s on 4 vCPUs (AMD EPYC).", "r²SCAN single point, 11 runs (9 atoms): from 7 s (192 k-points, light settings) to 29 s (450 k-points) on 4 vCPUs, summing to 3.2 min.", "r²SCAN single point, 6 runs (18 atoms, spin-polarised, light settings): from 15 s (98 k-points) to 29 s (96 k-points) on 16 vCPUs (Intel Xeon), summing to 2.3 min.", "r²SCAN relaxation (9 atoms, 196 k-points, 4 steps): 7 s on 16 vCPUs (Intel Xeon).", "r²SCAN single point with band energies (9 atoms, 243 k-points, bands at 139 k-points): 7 s on 16 vCPUs (AMD EPYC).", "Together these used 54 vCPU-minutes."]}}